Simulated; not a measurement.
{"formula": "C3H9Cl2N5", "space_group": "P-1", "property": "Bader charges", "method": {"name": "r²SCAN+rVV10, with Bader's analysis of the density", "program": "our DFT code", "known_error": "In our tests on over 100 crystals, our DFT code's and VASP's mean charges of an element differed by 0.01 e in the median, and by about 0.3 e at most, in perchlorates, where our DFT code's match a calculation with all the electrons."}, "notes": ["Sites are numbered by element in the order of the structure's list, and are given only where an element's atoms differ by 0.05 e or more.", "A Bader charge is not an oxidation state: in a salt it's usually smaller, and in an alloy it also counts how the atoms share the space.", "Our own script averages the atoms' charges, and gives any maximum of the density on a bond between two like atoms of a non-metal or metalloid to those atoms.", "The remaining notes are on the crystal's structure and ground state.", "In a crystal of molecules, the gap in r²SCAN+rVV10 was typically 35 to 45% narrower than by G₀W₀ in our tests."], "values": {"mean_charges_e": {"C": 0.71, "H": 0.45, "N": -0.94, "Cl": -0.75}, "charges_of_unlike_sites_e": {"C1": 1.11, "C2": 0.05, "C3": 0.98, "H1": 0.51, "H2": 0.52, "H3": 0.11, "H4": 0.48, "H5": 0.47, "H6": 0.5, "H7": 0.5, "H8": 0.49, "H9": 0.5, "N1": -0.87, "N2": -1.32, "N3": -0.8, "N4": -0.85, "N5": -0.88}, "mean_basin_volumes_Å3": {"C": 8.2, "H": 3.2, "N": 13.8, "Cl": 34.4}}, "structure": {"cell": {"a": 5.133, "b": 6.851, "c": 11.676, "alpha": 75.16, "beta": 81.67, "gamma": 88.23}, "sites": [["C", "2i", 0.045, 0.2813, 0.3688], ["C", "2i", 0.2257, 0.1868, 0.2985], ["C", "2i", 0.4104, 0.3344, 0.2385], ["H", "2i", -0.0072, 0.5893, 0.3547], ["H", "2i", 0.1344, 0.8401, 0.928], ["H", "2i", 0.2192, 0.0321, 0.2943], ["H", "2i", 0.2392, 0.9309, 0.5637], ["H", "2i", 0.2945, 0.7138, 0.5134], ["H", "2i", 0.2863, 0.5475, 0.892], ["H", "2i", 0.3181, 0.9813, 0.8041], ["H", "2i", 0.4658, 0.8622, 0.9273], ["H", "2i", 0.4775, 0.6118, 0.2737], ["N", "2i", 0.1271, 0.4736, 0.3552], ["N", "2i", 0.1748, 0.7941, 0.5606], ["N", "2i", 0.32, 0.8527, 0.8749], ["N", "2i", 0.3405, 0.5132, 0.2639], ["N", "2i", 0.3545, 0.6784, 0.8301], ["Cl", "2i", 0.2247, 0.2325, 0.9728], ["Cl", "2i", 0.3139, 0.2045, 0.6404]], "relaxed_in": "r²SCAN+rVV10", "starting_structure": "a measured one from the Crystallography Open Database"}, "ground_state": {"method": "r²SCAN+rVV10", "program": "our DFT code", "energy_above_hull_meV_per_atom": 206, "magnetic_order": "none"}, "notes_on_the_results": {"notes": ["The basins leave out 3% of the cell, where the density is under 0.001 electrons per bohr³."]}, "run_times": {"this_property": ["Our DFT code, r²SCAN+rVV10 single point with Bader charges (38 atoms, 108 k-points): 16 s on 16 vCPUs (AMD EPYC)."]}}